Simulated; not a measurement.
{"material": "amorphous LuTaO₄ on Ge", "family": "amorphous insulators on silicon, germanium and other cubic channels", "design": {"channel": "Ge", "host": "Lu", "guest": "Ta", "share": 0.5, "nitrogen": 0}, "what": "one periodic stack of amorphous LuTaO₄ and Ge(001), with two interfaces", "formula": "Lu20Ta20Ge88O96", "method": "A stack is periodic, with two abrupt interfaces on Ge(001), and has no native oxide, interlayer, hydrogen or fixed charge. The insulator has just enough extra anions to take the electrons of the faces' cut bonds. The insulator was melted and quenched between the faces by the learned potential PET-MAD, with every mass set to 25 u, under restraints that keep the channel whole, its back bonds free of anions, the anions apart and the film unpolarised. Then r²SCAN relaxed it for up to about eight steps at one k-point, with the channel's inner planes held, and lined up the two sides by the potentials at their atoms. The insulator's edges are medians over 6 cells of the glass alone, which PET-MAD quenched and r²SCAN relaxed. They are from PBE0 with 1/ε∞ of exact exchange, in one snapshot of PET-MAD's zero-point and 300 K vibrations. The channel's edges are HSE06's at r²SCAN's lattice, with the valence edge raised as spin–orbit coupling raises r²SCAN's. The code is our DFT code, but for the channel's lattice and spin–orbit shift and the glass's ε∞, which are VASP's.", "check_against_measurements": {"summary": "This method failed its check, against internal photoemission from one group on 12 channels and photoemission from seven groups on silicon. Between channels, a change in the insulator's conduction edge over the channel's valence edge was 0.68 eV off (root mean square), where 0.5 was allowed and predicting no change gives 0.70. A change of insulator was 0.69 eV off for electrons, against 0.64, and 0.87 for holes, against 0.92. Without silica, both were about twice as far off as predicting no change. Against internal photoemission, the conduction edges of insulators other than silica lay 0.5 eV too low on silicon, on average, and 0.5 eV too high on germanium. Barriers for holes were 0.7 eV too high on average, and Al₂O₃'s and HfO₂'s on silicon 0.9 to 2.3 eV too high. Nine of the alloy channels weren't compared, SiGe among them. The channel's gap, which the barrier for electrons subtracts, is unchecked, as are the density, the permittivity and the bonds.", "properties": {}}, "caveats": ["The potential feels no long-range field, and it sets where the ions near the interface end up, and so the interface's dipole. Melting eight pairs again in r²SCAN moved their mean barriers by up to 0.7 eV, and the standard errors leave that out.", "A stack has a gap if r²SCAN gives it over 0.3 eV at its one k-point. The others are averaged in, and the mean is unsound if they are the majority.", "By our own rule, a cell is partly crystallised if its cations' strongest Bragg peak is over half a perfect crystal's. Glassy ones have 0.15 to 0.4 of it, and some lie between.", "The hybrid's gaps of these glasses can miss those of real films by about 2 eV either way. Silica's is 9.9 eV against a measured 8.9 (Afanas'ev and Stesmans, 2000)."], "this_stack": {"electron_barrier_ev": 2.405, "hole_barrier_ev": 2.946, "r2scan_gap_at_one_k_point_ev": 0.977}, "mean_of_all_stacks": {"electron_barrier_ev": 2.409, "hole_barrier_ev": 2.942, "percent_with_a_gap": 100.0}, "partly_crystallised": false, "strongest_bragg_peak_of_the_cations": 0.201, "mean_atom_of_the_channel_faces": {"bonds_to_insulator_anions": 2.062, "bonds_to_insulator_cations": 0.0, "bonds_along_the_face": 0.0, "share_with_under_four_bonds": 0.0}, "largest_force_left_ev_angstrom": 0.069, "quench_ps": 14.1, "structure_from_learned_potential": {"lattice_angstrom": [[11.361, 0.0, 0.0], [0.0, 11.361, 0.0], [0.0, 0.0, 31.671]], "sites_fractional": [["Ge", 0.9721, 0.9768, 0.4477], ["Ge", 0.265, 0.2783, 0.4418], ["Ge", 0.9622, 0.4934, 0.4553], ["Ge", 0.2686, 0.7849, 0.45], ["Ge", 0.4763, 0.993, 0.4431], ["Ge", 0.7565, 0.2724, 0.4538], ["Ge", 0.4723, 0.484, 0.4492], ["Ge", 0.7673, 0.7731, 0.442], ["Ge", 0.1136, 0.3921, 0.4067], ["Ge", 0.3685, 0.1312, 0.3996], ["Ge", 0.12, 0.877, 0.4037], ["Ge", 0.3694, 0.6319, 0.4063], ["Ge", 0.6212, 0.3797, 0.4056], ["Ge", 0.8681, 0.1304, 0.4072], ["Ge", 0.622, 0.8823, 0.4019], ["Ge", 0.8743, 0.6264, 0.402], ["Ge", 0.9992, 0.2525, 0.3618], ["Ge", 0.2453, 0.9999, 0.3582], ["Ge", 0.0031, 0.7481, 0.3585], ["Ge", 0.247, 0.5057, 0.3604], ["Ge", 0.5034, 0.2519, 0.3588], ["Ge", 0.7503, 0.0057, 0.3592], ["Ge", 0.4997, 0.749, 0.3599], ["Ge", 0.7476, 0.5, 0.3592], ["Ge", 0.125, 0.125, 0.3139], ["Ge", 0.375, 0.375, 0.3139], ["Ge", 0.125, 0.625, 0.3139], ["Ge", 0.375, 0.875, 0.3139], ["Ge", 0.625, 0.125, 0.3139], ["Ge", 0.875, 0.375, 0.3139], ["Ge", 0.625, 0.625, 0.3139], ["Ge", 0.875, 0.875, 0.3139], ["Ge", 0.0, 0.0, 0.269], ["Ge", 0.25, 0.25, 0.269], ["Ge", 0.0, 0.5, 0.269], ["Ge", 0.25, 0.75, 0.269], ["Ge", 0.5, 0.0, 0.269], ["Ge", 0.75, 0.25, 0.269], ["Ge", 0.5, 0.5, 0.269], ["Ge", 0.75, 0.75, 0.269], ["Ge", 0.125, 0.375, 0.2242], ["Ge", 0.375, 0.125, 0.2242], ["Ge", 0.125, 0.875, 0.2242], ["Ge", 0.375, 0.625, 0.2242], ["Ge", 0.625, 0.375, 0.2242], ["Ge", 0.875, 0.125, 0.2242], ["Ge", 0.625, 0.875, 0.2242], ["Ge", 0.875, 0.625, 0.2242], ["Ge", 0.0, 0.25, 0.1794], ["Ge", 0.25, 0.0, 0.1794], ["Ge", 0.0, 0.75, 0.1794], ["Ge", 0.25, 0.5, 0.1794], ["Ge", 0.5, 0.25, 0.1794], ["Ge", 0.75, 0.0, 0.1794], ["Ge", 0.5, 0.75, 0.1794], ["Ge", 0.75, 0.5, 0.1794], ["Ge", 0.125, 0.125, 0.1345], ["Ge", 0.375, 0.375, 0.1345], ["Ge", 0.125, 0.625, 0.1345], ["Ge", 0.375, 0.875, 0.1345], ["Ge", 0.625, 0.125, 0.1345], ["Ge", 0.875, 0.375, 0.1345], ["Ge", 0.625, 0.625, 0.1345], ["Ge", 0.875, 0.875, 0.1345], ["Ge", 0.0126, 0.993, 0.0865], ["Ge", 0.2479, 0.2492, 0.0862], ["Ge", 0.0004, 0.5026, 0.0895], ["Ge", 0.247, 0.7521, 0.0878], ["Ge", 0.5004, 0.0041, 0.0878], ["Ge", 0.7548, 0.2417, 0.0893], ["Ge", 0.5068, 0.4956, 0.0903], ["Ge", 0.7533, 0.7443, 0.0897], ["Ge", 0.1189, 0.3796, 0.0422], ["Ge", 0.3748, 0.1247, 0.0394], ["Ge", 0.1329, 0.8686, 0.0339], ["Ge", 0.3804, 0.6243, 0.0491], ["Ge", 0.6222, 0.3591, 0.0459], ["Ge", 0.8875, 0.1219, 0.0442], ["Ge", 0.6319, 0.8746, 0.0467], ["Ge", 0.8629, 0.6066, 0.0436], ["Ge", 0.9764, 0.2716, 0.9968], ["Ge", 0.2917, 0.9804, 0.9878], ["Ge", 0.9773, 0.7406, 0.9961], ["Ge", 0.276, 0.4878, 0.0025], ["Ge", 0.4875, 0.2629, 0.993], ["Ge", 0.7891, 0.9646, 0.0042], ["Ge", 0.4891, 0.7664, 0.0045], ["Ge", 0.7449, 0.4578, 0.9926], ["Ta", 0.9623, 0.6172, 0.5624], ["Ta", 0.9035, 0.1522, 0.7679], ["Lu", 0.4674, 0.5341, 0.9349], ["O", 0.7718, 0.1781, 0.8832], ["Ta", 0.1733, 0.9994, 0.6294], ["O", 0.9144, 0.6467, 0.6244], ["O", 0.1478, 0.2768, 0.573], ["O", 0.8023, 0.672, 0.5553], ["O", 0.1338, 0.6035, 0.5772], ["O", 0.2897, 0.0451, 0.9359], ["O", 0.8555, 0.3185, 0.8042], ["O", 0.4412, 0.5758, 0.74], ["O", 0.8979, 0.2861, 0.6211], ["Lu", 0.1829, 0.6221, 0.8996], ["Lu", 0.3231, 0.2911, 0.6057], ["Lu", 0.9592, 0.9562, 0.5576], ["Ta", 0.4498, 0.5985, 0.6122], ["O", 0.2149, 0.7495, 0.5005], ["O", 0.6194, 0.878, 0.6447], ["O", 0.4044, 0.8743, 0.9763], ["Ta", 0.7978, 0.028, 0.9001], ["O", 0.267, 0.021, 0.7619], ["Ta", 0.1128, 0.6435, 0.7893], ["O", 0.0248, 0.4891, 0.8011], ["Ta", 0.4081, 0.9329, 0.7631], ["O", 0.7443, 0.0321, 0.9569], ["O", 0.0664, 0.2431, 0.7634], ["O", 0.8631, 0.8747, 0.4684], ["Ta", 0.4768, 0.6994, 0.7016], ["O", 0.2802, 0.1209, 0.6305], ["O", 0.98, 0.5734, 0.5026], ["O", 0.0274, 0.7834, 0.5559], ["O", 0.7383, 0.068, 0.6621], ["O", 0.2083, 0.4196, 0.6293], ["Lu", 0.7548, 0.4104, 0.7526], ["Ta", 0.5678, 0.148, 0.5383], ["Ta", 0.9643, 0.3878, 0.8422], ["O", 0.6975, 0.2326, 0.5037], ["O", 0.5414, 0.0127, 0.5726], ["O", 0.8253, 0.7775, 0.6793], ["O", 0.7666, 0.0985, 0.7922], ["O", 0.9436, 0.1699, 0.5389], ["Ta", 0.8856, 0.585, 0.9101], ["O", 0.3214, 0.3573, 0.7104], ["O", 0.2314, 0.6265, 0.8307], ["O", 0.8158, 0.9153, 0.854], ["O", 0.6236, 0.4269, 0.9541], ["O", 0.569, 0.5764, 0.8817], ["Ta", 0.7871, 0.7201, 0.8137], ["O", 0.9623, 0.4526, 0.577], ["O", 0.0304, 0.5146, 0.8845], ["O", 0.3943, 0.845, 0.7109], ["O", 0.5256, 0.2667, 0.8622], ["Lu", 0.1867, 0.149, 0.8045], ["Ta", 0.9249, 0.6415, 0.6879], ["O", 0.4391, 0.996, 0.8272], ["O", 0.8702, 0.3728, 0.4727], ["O", 0.0642, 0.2634, 0.8546], ["O", 0.0377, 0.01, 0.4954], ["O", 0.0061, 0.6652, 0.9453], ["O", 0.1518, 0.0319, 0.5611], ["O", 0.8543, 0.3529, 0.9734], ["O", 0.4454, 0.4406, 0.6082], ["O", 0.6168, 0.9735, 0.8879], ["Ta", 0.209, 0.7393, 0.5606], ["O", 0.8477, 0.2576, 0.7236], ["O", 0.017, 0.0355, 0.7944], ["O", 0.8758, 0.8524, 0.9784], ["O", 0.6991, 0.6843, 0.4798], ["O", 0.0739, 0.2645, 0.6706], ["Ta", 0.1068, 0.1658, 0.5327], ["Ta", 0.6738, 0.0053, 0.6122], ["O", 0.1455, 0.8159, 0.7926], ["O", 0.9572, 0.7137, 0.819], ["O", 0.3709, 0.3729, 0.4651], ["Lu", 0.8242, 0.3048, 0.5607], ["O", 0.7818, 0.8427, 0.774], ["O", 0.0244, 0.4947, 0.6746], ["O", 0.5288, 0.2063, 0.9428], ["O", 0.9657, 0.0245, 0.9016], ["O", 0.275, 0.5796, 0.957], ["O", 0.4109, 0.7486, 0.8813], ["Lu", 0.1369, 0.38, 0.7231], ["O", 0.5838, 0.6631, 0.5756], ["O", 0.2981, 0.2075, 0.8692], ["O", 0.5651, 0.9824, 0.7528], ["O", 0.0187, 0.7181, 0.7299], ["O", 0.1378, 0.7934, 0.8843], ["O", 0.817, 0.542, 0.7103], ["O", 0.5499, 0.692, 0.9606], ["Lu", 0.6719, 0.3272, 0.9005], ["O", 0.4636, 0.4568, 0.8106], ["O", 0.2256, 0.8546, 0.6033], ["Lu", 0.4672, 0.6401, 0.8277], ["O", 0.4445, 0.2379, 0.5536], ["O", 0.3406, 0.4625, 0.8852], ["Lu", 0.0686, 0.9151, 0.7409], ["O", 0.195, 0.2078, 0.4843], ["Lu", 0.0153, 0.8996, 0.8482], ["O", 0.1523, 0.9525, 0.6842], ["Ta", 0.6578, 0.5935, 0.5286], ["O", 0.7876, 0.575, 0.9558], ["Lu", 0.4521, 0.09, 0.8929], ["Lu", 0.5967, 0.7657, 0.899], ["O", 0.3178, 0.3062, 0.7919], ["Ta", 0.383, 0.3424, 0.8485], ["O", 0.5746, 0.3595, 0.7391], ["Lu", 0.648, 0.9652, 0.8163], ["O", 0.5772, 0.6372, 0.6538], ["O", 0.1851, 0.5546, 0.7483], ["O", 0.3776, 0.8889, 0.4648], ["O", 0.7522, 0.5745, 0.7929], ["O", 0.9134, 0.0306, 0.723], ["Ta", 0.4258, 0.4094, 0.751], ["O", 0.3892, 0.3877, 0.9798], ["O", 0.1757, 0.0121, 0.853], ["O", 0.3577, 0.6536, 0.6565], ["O", 0.0624, 0.2218, 0.956], ["O", 0.6223, 0.7683, 0.8302], ["O", 0.798, 0.6953, 0.8807], ["Ta", 0.0504, 0.3847, 0.6289], ["Lu", 0.7307, 0.7323, 0.6199], ["Lu", 0.7179, 0.9096, 0.7123], ["O", 0.3577, 0.6695, 0.5675], ["O", 0.5315, 0.0693, 0.4867], ["O", 0.6117, 0.7551, 0.7245], ["Lu", 0.1326, 0.1309, 0.905], ["O", 0.0062, 0.0291, 0.6212], ["O", 0.7867, 0.9123, 0.5854], ["O", 0.7167, 0.4521, 0.5437], ["O", 0.8292, 0.4358, 0.8813], ["O", 0.6955, 0.167, 0.5812], ["Lu", 0.9116, 0.1532, 0.667], ["O", 0.5232, 0.5362, 0.4979], ["O", 0.3927, 0.7903, 0.7922], ["Lu", 0.2832, 0.8535, 0.8467]]}, "structure_after_r2scan": {"lattice_angstrom": [[11.361, 0.0, 0.0], [0.0, 11.361, 0.0], [0.0, 0.0, 31.671]], "sites_fractional": [["Ge", 0.9723, 0.9755, 0.4474], ["Ge", 0.2648, 0.2772, 0.4412], ["Ge", 0.9617, 0.4897, 0.4543], ["Ge", 0.269, 0.7811, 0.4501], ["Ge", 0.4752, 0.9888, 0.4428], ["Ge", 0.7575, 0.2712, 0.4528], ["Ge", 0.4701, 0.4822, 0.4487], ["Ge", 0.7668, 0.7733, 0.4422], ["Ge", 0.1139, 0.3896, 0.4063], ["Ge", 0.369, 0.1294, 0.4001], ["Ge", 0.12, 0.8746, 0.4045], ["Ge", 0.3694, 0.6305, 0.4062], ["Ge", 0.6209, 0.3795, 0.4063], ["Ge", 0.8678, 0.1286, 0.4074], ["Ge", 0.6218, 0.881, 0.4018], ["Ge", 0.8725, 0.6254, 0.4025], ["Ge", 0.9983, 0.2513, 0.3611], ["Ge", 0.2449, 0.9988, 0.3581], ["Ge", 0.0025, 0.7465, 0.3584], ["Ge", 0.2466, 0.5049, 0.3597], ["Ge", 0.5032, 0.2511, 0.3586], ["Ge", 0.7498, 0.0047, 0.3587], ["Ge", 0.4993, 0.7482, 0.3592], ["Ge", 0.7465, 0.4995, 0.3588], ["Ge", 0.125, 0.125, 0.3139], ["Ge", 0.375, 0.375, 0.3139], ["Ge", 0.125, 0.625, 0.3139], ["Ge", 0.375, 0.875, 0.3139], ["Ge", 0.625, 0.125, 0.3139], ["Ge", 0.875, 0.375, 0.3139], ["Ge", 0.625, 0.625, 0.3139], ["Ge", 0.875, 0.875, 0.3139], ["Ge", 0.0, 0.0, 0.269], ["Ge", 0.25, 0.25, 0.269], ["Ge", 0.0, 0.5, 0.269], ["Ge", 0.25, 0.75, 0.269], ["Ge", 0.5, 0.0, 0.269], ["Ge", 0.75, 0.25, 0.269], ["Ge", 0.5, 0.5, 0.269], ["Ge", 0.75, 0.75, 0.269], ["Ge", 0.125, 0.375, 0.2242], ["Ge", 0.375, 0.125, 0.2242], ["Ge", 0.125, 0.875, 0.2242], ["Ge", 0.375, 0.625, 0.2242], ["Ge", 0.625, 0.375, 0.2242], ["Ge", 0.875, 0.125, 0.2242], ["Ge", 0.625, 0.875, 0.2242], ["Ge", 0.875, 0.625, 0.2242], ["Ge", 0.0, 0.25, 0.1794], ["Ge", 0.25, 0.0, 0.1794], ["Ge", 0.0, 0.75, 0.1794], ["Ge", 0.25, 0.5, 0.1794], ["Ge", 0.5, 0.25, 0.1794], ["Ge", 0.75, 0.0, 0.1794], ["Ge", 0.5, 0.75, 0.1794], ["Ge", 0.75, 0.5, 0.1794], ["Ge", 0.125, 0.125, 0.1345], ["Ge", 0.375, 0.375, 0.1345], ["Ge", 0.125, 0.625, 0.1345], ["Ge", 0.375, 0.875, 0.1345], ["Ge", 0.625, 0.125, 0.1345], ["Ge", 0.875, 0.375, 0.1345], ["Ge", 0.625, 0.625, 0.1345], ["Ge", 0.875, 0.875, 0.1345], ["Ge", 0.0132, 0.9916, 0.0877], ["Ge", 0.2461, 0.2498, 0.0882], ["Ge", 0.9991, 0.5037, 0.0894], ["Ge", 0.2482, 0.7516, 0.0886], ["Ge", 0.5004, 0.0023, 0.0889], ["Ge", 0.7549, 0.242, 0.09], ["Ge", 0.5082, 0.4945, 0.0907], ["Ge", 0.7539, 0.7437, 0.0895], ["Ge", 0.1205, 0.3793, 0.0431], ["Ge", 0.3695, 0.1224, 0.0432], ["Ge", 0.1325, 0.8669, 0.0348], ["Ge", 0.3818, 0.6236, 0.0499], ["Ge", 0.6237, 0.359, 0.0455], ["Ge", 0.8873, 0.1202, 0.0462], ["Ge", 0.6303, 0.8738, 0.0465], ["Ge", 0.8581, 0.6027, 0.0429], ["Ge", 0.9832, 0.2638, 0.9995], ["Ge", 0.2914, 0.9788, 0.9906], ["Ge", 0.9744, 0.7421, 0.0], ["Ge", 0.2776, 0.4893, 0.0038], ["Ge", 0.4798, 0.2585, 0.9987], ["Ge", 0.7864, 0.9688, 0.0053], ["Ge", 0.4902, 0.7618, 0.0048], ["Ge", 0.7477, 0.4449, 0.9903], ["Ta", 0.9597, 0.6145, 0.561], ["Ta", 0.9109, 0.1502, 0.7666], ["Lu", 0.4702, 0.5269, 0.9354], ["O", 0.7594, 0.191, 0.884], ["Ta", 0.1757, 0.995, 0.6282], ["O", 0.9127, 0.6459, 0.6224], ["O", 0.1429, 0.2801, 0.5731], ["O", 0.8003, 0.6709, 0.554], ["O", 0.1302, 0.5961, 0.5783], ["O", 0.286, 0.038, 0.9385], ["O", 0.8666, 0.317, 0.8038], ["O", 0.4516, 0.5685, 0.7445], ["O", 0.8953, 0.2825, 0.6194], ["Lu", 0.1992, 0.6169, 0.8968], ["Lu", 0.3229, 0.2866, 0.6049], ["Lu", 0.9586, 0.9519, 0.557], ["Ta", 0.4516, 0.5902, 0.6146], ["O", 0.2207, 0.7402, 0.5012], ["O", 0.6207, 0.8733, 0.6442], ["O", 0.4028, 0.8715, 0.9793], ["Ta", 0.7963, 0.0412, 0.8993], ["O", 0.2692, 0.0144, 0.7613], ["Ta", 0.1177, 0.6392, 0.7864], ["O", 0.03, 0.4948, 0.8031], ["Ta", 0.4137, 0.9303, 0.7631], ["O", 0.7516, 0.0349, 0.9567], ["O", 0.0745, 0.2417, 0.761], ["O", 0.8635, 0.8745, 0.4691], ["Ta", 0.4814, 0.6926, 0.7039], ["O", 0.2831, 0.117, 0.6299], ["O", 0.9812, 0.5704, 0.5016], ["O", 0.0287, 0.7791, 0.5552], ["O", 0.7349, 0.0649, 0.6619], ["O", 0.2097, 0.3996, 0.6384], ["Lu", 0.7669, 0.4062, 0.7517], ["Ta", 0.5662, 0.1448, 0.5374], ["Ta", 0.9735, 0.3882, 0.8423], ["O", 0.6982, 0.2281, 0.5025], ["O", 0.5373, 0.0126, 0.5737], ["O", 0.8285, 0.7729, 0.6785], ["O", 0.7745, 0.0981, 0.7921], ["O", 0.9432, 0.1667, 0.5394], ["Ta", 0.8985, 0.5925, 0.9106], ["O", 0.338, 0.3469, 0.7121], ["O", 0.2403, 0.6223, 0.8271], ["O", 0.8142, 0.922, 0.8549], ["O", 0.6272, 0.4111, 0.9519], ["O", 0.5773, 0.5477, 0.8812], ["Ta", 0.7903, 0.7156, 0.8139], ["O", 0.9575, 0.4491, 0.5753], ["O", 0.0412, 0.5151, 0.8873], ["O", 0.4014, 0.839, 0.7107], ["O", 0.5214, 0.2634, 0.8684], ["Lu", 0.191, 0.1449, 0.8034], ["Ta", 0.9314, 0.638, 0.6858], ["O", 0.4439, 0.9868, 0.8247], ["O", 0.8732, 0.3671, 0.4731], ["O", 0.0725, 0.2633, 0.8555], ["O", 0.0391, 0.0104, 0.4953], ["O", 0.0051, 0.6745, 0.9487], ["O", 0.1539, 0.0331, 0.561], ["O", 0.864, 0.3449, 0.976], ["O", 0.4484, 0.4318, 0.6107], ["O", 0.6138, 0.9706, 0.8895], ["Ta", 0.2089, 0.7307, 0.5609], ["O", 0.8513, 0.2531, 0.7222], ["O", 0.0217, 0.0337, 0.7941], ["O", 0.873, 0.853, 0.983], ["O", 0.694, 0.6875, 0.4798], ["O", 0.0664, 0.2541, 0.6682], ["Ta", 0.1055, 0.1636, 0.5318], ["Ta", 0.6713, 0.0016, 0.6118], ["O", 0.1484, 0.8124, 0.7922], ["O", 0.959, 0.7139, 0.8186], ["O", 0.3693, 0.3717, 0.4652], ["Lu", 0.821, 0.3025, 0.5581], ["O", 0.7802, 0.8412, 0.7751], ["O", 0.0226, 0.4912, 0.6688], ["O", 0.5069, 0.1815, 0.9526], ["O", 0.9646, 0.0335, 0.9004], ["O", 0.2791, 0.5776, 0.9576], ["O", 0.4139, 0.7335, 0.8807], ["Lu", 0.1525, 0.3727, 0.7139], ["O", 0.5832, 0.6562, 0.5767], ["O", 0.2996, 0.2004, 0.8717], ["O", 0.571, 0.979, 0.7517], ["O", 0.0254, 0.715, 0.7282], ["O", 0.14, 0.7859, 0.8824], ["O", 0.8263, 0.5408, 0.7109], ["O", 0.5497, 0.6888, 0.9598], ["Lu", 0.673, 0.3683, 0.8893], ["O", 0.4703, 0.4459, 0.8134], ["O", 0.2264, 0.8492, 0.6028], ["Lu", 0.4719, 0.6325, 0.8253], ["O", 0.4435, 0.2365, 0.5519], ["O", 0.3371, 0.4594, 0.8863], ["Lu", 0.0766, 0.9131, 0.74], ["O", 0.1948, 0.2107, 0.4849], ["Lu", 0.0156, 0.8995, 0.8484], ["O", 0.1594, 0.9471, 0.6828], ["Ta", 0.6534, 0.5931, 0.5276], ["O", 0.7953, 0.5602, 0.9533], ["Lu", 0.4546, 0.0913, 0.8986], ["Lu", 0.5971, 0.771, 0.8984], ["O", 0.3283, 0.2943, 0.7935], ["Ta", 0.3815, 0.3358, 0.8508], ["O", 0.5879, 0.3511, 0.7421], ["Lu", 0.6525, 0.9638, 0.8153], ["O", 0.5803, 0.634, 0.6551], ["O", 0.1839, 0.5455, 0.7455], ["O", 0.3765, 0.886, 0.4654], ["O", 0.7549, 0.5692, 0.7939], ["O", 0.919, 0.0266, 0.722], ["Ta", 0.4383, 0.3996, 0.7534], ["O", 0.392, 0.3888, 0.9829], ["O", 0.1789, 0.0069, 0.8531], ["O", 0.3614, 0.639, 0.6602], ["O", 0.0708, 0.2104, 0.9597], ["O", 0.6243, 0.7617, 0.8314], ["O", 0.8009, 0.6968, 0.8811], ["Ta", 0.0487, 0.3741, 0.6248], ["Lu", 0.7318, 0.7294, 0.619], ["Lu", 0.7226, 0.9051, 0.7117], ["O", 0.3554, 0.6598, 0.571], ["O", 0.5326, 0.0607, 0.4872], ["O", 0.6175, 0.7504, 0.7249], ["Lu", 0.1354, 0.1282, 0.9056], ["O", 0.0071, 0.0206, 0.6209], ["O", 0.7867, 0.9109, 0.585], ["O", 0.7153, 0.4517, 0.5409], ["O", 0.843, 0.4439, 0.8785], ["O", 0.6951, 0.1635, 0.58], ["Lu", 0.9085, 0.1473, 0.6654], ["O", 0.5177, 0.5362, 0.4978], ["O", 0.3974, 0.784, 0.7907], ["Lu", 0.2845, 0.8473, 0.8444]]}, "definitions": "The barrier for holes is the channel's valence edge less the insulator's, and that for electrons is the insulator's conduction edge less the channel's. By our own rule, the glass's valence edge passes over one filled level for every 20 anions, which in oxides usually puts it 0.2 to 0.7 eV under the highest, and with nitrogen can put it further. Its conduction edge passes over up to as many empty levels that are spread over fewer than ten atoms.", "run_times": ["r²SCAN and HSE06 on the channel's crystal in our DFT code (8 atoms): 44 s on 16 vCPUs (Intel Xeon).", "melt, quench and vibrations of the glass with PET-MAD, 6 runs (96 atoms): 1,146 to 2,656 s each on 4 vCPUs (AMD EPYC, Intel Xeon).", "r²SCAN relaxation of the glass in our DFT code, 6 runs (96 atoms): 163 to 670 s each on 16 vCPUs (AMD EPYC, Intel Xeon).", "levels of the glass in our DFT code, once with HSE06 and twice with dielectric-dependent PBE0, 6 runs (96 atoms): 315 to 1,113 s each on 16 vCPUs (AMD EPYC, Intel Xeon).", "melt and quench of the insulator on the channel with PET-MAD, 10 runs (224 atoms): 514 to 1,207 s each on 16 vCPUs (AMD EPYC, Intel Xeon).", "r²SCAN relaxation of the stack in our DFT code, 10 runs (224 atoms): 328 to 553 s each on 16 vCPUs (AMD EPYC, Intel Xeon)."]}